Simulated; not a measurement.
{"material": "amorphous SiO₂/largely crystalline HfO₂ with an oxide layer of Ti, at 10.9×10¹⁴ cations/cm²", "family": "thinner and thicker dipole layers between amorphous silica and largely crystalline hafnia", "design": {"dopant": "Ti", "codopant": null, "share": 50, "cations": 12}, "added_cations_1e14_per_cm2": {"Ti": 10.88}, "method": "Learned potentials made this structure. NEP89 quenched the two films, and PET-MAD relaxed them, and then, with every mass set to 25 u, melted the middle of the stack at 5000 K, held it at 3200 K for 4.5 ps, cooled it to 1400 K in 9 ps and then to 100 K, and relaxed it. r²SCAN at 500 eV (PAW, Γ point, dipole correction) then relaxed it for up to 12 steps, towards 0.12 eV/Å. Atoms tagged 0 stayed where the potentials put them, and those tagged 2 moved as one body. The undoped stacks' and crystalline oxides' values were calculated beforehand in the DFT code, with the same PAW files. A threshold shift is the vacuum step of a blank, which is the same stack with a layer of HfO₂, less this stack's. The blank's layer has as many cations as this one. What HSE06 adds to the blank is taken from a blank with eight. No cell was tested for whether bonds still join the silica to the hafnia.", "check_against_measurements": "At this dose the method failed its check. With La, Al and Y, mean shifts from the blank were 0.37 V off, where predicting no shift gives 0.29, though the three came out in the measured order. From the stack with no layer, which wasn't the check's zero, they were 0.20 V off. The measured values were interpolated or scaled from other doses, and the other elements and quantities are unchecked at this one. Measured with Ti alone, in other stacks: about +0.25 V for 1 nm of its oxide (Maeng et al., Applied Physics Letters 96, 082905, 2010).", "limits": "There is no silicon channel, gate metal or fixed charge, and the layer was put at the interface by hand. The potentials have no explicit long-range electrostatics. PET-MAD's energies favour large dipoles more than r²SCAN's do, so it probably exaggerates differences between layers. The slab's free faces can set its gap. The melt's height is fixed by an assumed volume for each oxide, which the added thickness mostly repeats.", "note": "This is one small glass. Its step scatters from glass to glass by 0.6 to 1.2 V, depending on the layer, so only the mean of many is a prediction. A state's shares are as the DFT code divides it among the atoms, and another division would give other shares.", "zero_of_the_shifts": "The blank only adds HfO₂ to HfO₂, which should shift nothing, yet its vacuum step lies 0.41 ± 0.05 V from that of the stack with no layer, for an unknown cause. So the zero of these shifts is unsure by about that much, and those from the blank were mostly more negative than the measured ones. This layer's mean shift is negative from the blank and positive from the stack with no layer, so the calculation doesn't show which way it moves a threshold.", "threshold_shift_of_all_cells_V": {"mean": -0.198, "standard_error": 0.073, "cells": 126, "mean_from_the_stack_with_no_layer": 0.211}, "r2SCAN": {"vacuum_step_hafnia_less_silica_eV": -1.137, "slab_gap_eV": 2.749, "highest_filled_state_shares": {"O": 0.94, "Si": 0.0, "Hf": 0.04, "Ti": 0.02}, "lowest_empty_state_shares": {"O": 0.2, "Si": 0.01, "Hf": 0.01, "Ti": 0.78}, "threshold_shift_V": -0.667, "largest_force_left_eV_per_angstrom": 0.114, "dopants": {"Ti": {"effective_coordination_number": 4.47, "oxygen_bond_angstrom": 1.88, "share_of_its_oxygens_on_Si": 0.24, "share_of_its_oxygens_on_Hf": 0.56}}, "Si_O_Si_bridges": 42, "oxygens_on_one_Si": 12, "O_O_bonds": 0}, "structure_from_the_learned_potentials": {"cell_angstrom": [10.5, 10.5, 30.0], "elements": "O O Si O O O O O O Si Si O Si Si Si O O O Si O O O Si O O O Si Si O O Si O O O Si O Si O O Si O O O O O Si O Si O Si Si O O Si Si Si O O O O O Si O O O O Si Si O O O O Hf Hf O Hf O O Hf O Hf O O Hf Hf O Hf O Hf O O O O O O Hf O O O O O Hf O Hf O O Hf Hf O O Hf O O O O O O O O O Hf O O O O Hf O O Hf Hf Hf O O Hf O Hf Hf O O O O O Hf O O O O O O O Ti O Ti Ti O O O O O O O O Ti O O Ti O Ti O O Ti Ti Ti Ti O Ti O Ti O O", "tags": "100001000111110101000100000111101001000111011101100111001001000100101010111212121111222121222211111122111121212122212122121122121111222222221122111111111111111111111111111111111111", "positions_angstrom": [[6.484, 5.382, 12.243], [2.27, 1.735, 8.323], [4.449, 5.534, 6.125], [8.019, 7.15, 5.133], [8.524, 3.012, 6.357], [8.765, 6.362, 12.34], [5.318, 6.712, 5.384], [0.569, 9.319, 8.573], [6.514, 10.289, 7.623], [2.946, 0.797, 9.478], [10.168, 6.483, 11.605], [5.791, 8.565, 9.628], [3.601, 2.96, 13.056], [1.643, 10.044, 15.248], [6.81, 8.898, 8.44], [0.684, 3.708, 14.413], [5.598, 1.404, 5.76], [8.328, 9.048, 9.064], [6.651, 0.181, 6.025], [6.735, 7.722, 7.33], [9.37, 0.597, 7.776], [6.836, 1.644, 17.123], [8.494, 4.187, 7.47], [1.124, 5.967, 8.248], [9.398, 8.479, 6.824], [2.342, 7.92, 7.102], [1.857, 1.486, 6.735], [1.226, 2.564, 11.084], [4.392, 1.084, 10.181], [0.966, 3.452, 16.963], [7.279, 6.678, 12.798], [7.057, 4.287, 8.17], [3.607, 4.94, 16.901], [2.818, 5.676, 6.031], [5.484, 4.293, 8.515], [9.862, 5.767, 15.109], [4.62, 2.615, 6.258], [8.17, 0.663, 5.588], [8.886, 5.684, 7.054], [5.368, 8.21, 11.151], [0.701, 5.719, 12.623], [9.4, 0.741, 17.177], [1.88, 10.378, 6.503], [1.837, 6.084, 15.005], [10.29, 2.528, 11.85], [0.268, 4.728, 9.124], [4.791, 5.529, 7.72], [0.664, 5.32, 14.178], [4.545, 6.786, 11.212], [1.972, 9.331, 7.736], [1.638, 6.504, 6.782], [5.204, 4.44, 10.086], [4.282, 1.543, 12.712], [5.075, 5.251, 11.484], [9.27, 1.555, 6.453], [6.573, 7.714, 5.711], [10.048, 5.688, 10.206], [0.367, 1.914, 6.176], [4.869, 4.063, 5.525], [6.411, 2.126, 14.325], [4.868, 2.918, 7.859], [9.285, 6.987, 6.171], [3.149, 9.836, 8.728], [0.634, 9.067, 16.108], [9.59, 3.572, 8.498], [6.321, 9.27, 5.238], [4.992, 0.57, 11.638], [9.541, 9.507, 8.08], [1.774, 1.086, 10.611], [3.066, 2.214, 5.938], [1.27, 3.72, 9.933], [0.346, 6.641, 5.78], [4.866, 4.371, 20.741], [8.474, 4.065, 20.772], [1.181, 2.098, 19.405], [3.101, 0.704, 23.33], [6.55, 0.529, 21.136], [8.351, 9.795, 22.851], [4.85, 9.626, 20.761], [6.599, 7.39, 24.865], [10.019, 2.31, 18.282], [7.533, 10.39, 18.878], [10.147, 5.651, 21.229], [6.506, 1.739, 19.344], [10.1, 5.951, 23.341], [3.097, 4.577, 24.815], [8.354, 3.286, 24.438], [1.209, 1.175, 15.162], [4.852, 8.538, 24.435], [6.548, 8.478, 21.091], [1.352, 7.067, 23.049], [4.849, 1.822, 23.044], [4.851, 7.069, 23.047], [3.098, 9.828, 24.798], [10.229, 6.584, 17.361], [8.209, 9.688, 20.679], [1.636, 5.645, 19.315], [9.697, 8.219, 14.088], [4.494, 7.282, 15.518], [7.143, 6.905, 14.375], [10.099, 7.389, 24.864], [3.101, 5.95, 23.341], [3.199, 3.13, 20.463], [1.261, 4.093, 20.701], [4.747, 0.546, 19.108], [6.557, 3.166, 20.915], [6.6, 5.954, 23.338], [6.406, 7.724, 16.002], [10.104, 2.137, 24.858], [4.962, 8.391, 19.147], [8.351, 8.541, 24.436], [3.113, 0.504, 21.172], [8.356, 4.546, 22.858], [1.355, 1.821, 23.039], [1.346, 9.793, 22.851], [5.363, 3.415, 18.746], [6.603, 9.833, 24.807], [3.132, 5.662, 21.252], [4.856, 9.794, 22.852], [10.105, 4.579, 24.816], [1.483, 9.666, 20.69], [3.101, 2.134, 24.865], [6.409, 5.765, 21.254], [8.103, 5.562, 19.42], [4.846, 4.543, 22.859], [4.85, 3.286, 24.44], [8.614, 7.996, 19.682], [6.601, 4.58, 24.809], [3.967, 9.516, 17.679], [6.639, 7.0, 19.668], [10.058, 6.525, 19.408], [10.149, 3.103, 21.26], [8.349, 7.07, 23.047], [10.103, 0.702, 23.332], [6.601, 2.14, 24.861], [1.351, 8.537, 24.436], [6.601, 0.704, 23.333], [3.103, 7.387, 24.867], [10.1, 9.831, 24.806], [8.352, 1.821, 23.045], [5.825, 9.476, 16.812], [8.844, 3.555, 16.759], [1.353, 3.286, 24.437], [1.351, 4.542, 22.856], [3.16, 8.374, 20.985], [8.336, 8.48, 16.61], [6.712, 8.004, 12.037], [6.58, 0.622, 11.998], [4.543, 9.486, 11.73], [4.704, 5.836, 19.3], [2.295, 2.579, 15.993], [0.079, 8.048, 11.459], [7.581, 0.916, 13.577], [10.148, 4.752, 16.794], [3.075, 9.944, 15.931], [1.558, 9.584, 13.686], [3.436, 3.043, 14.665], [6.197, 4.239, 16.127], [2.925, 7.639, 17.782], [8.41, 2.404, 19.411], [2.143, 2.906, 12.37], [3.122, 1.93, 17.426], [10.379, 2.111, 13.643], [10.095, 10.438, 20.987], [6.396, 6.489, 17.547], [7.222, 2.851, 15.758], [8.783, 2.422, 14.314], [3.084, 6.562, 16.266], [4.202, 4.34, 12.48], [7.563, 10.357, 14.988], [5.28, 4.848, 17.597], [9.854, 7.802, 15.882], [7.782, 10.442, 16.954], [10.471, 9.229, 12.879], [10.152, 4.348, 18.87], [2.898, 6.909, 19.76], [9.57, 0.349, 13.068], [2.952, 1.571, 19.321], [0.969, 7.948, 19.875], [2.332, 10.259, 18.882]]}, "structure_after_r2SCAN": {"cell_angstrom": [10.5, 10.5, 30.0], "elements": "O O Si O O O O O O Si Si O Si Si Si O O O Si O O O Si O O O Si Si O O Si O O O Si O Si O O Si O O O O O Si O Si O Si Si O O Si Si Si O O O O O Si O O O O Si Si O O O O Hf Hf O Hf O O Hf O Hf O O Hf Hf O Hf O Hf O O O O O O Hf O O O O O Hf O Hf O O Hf Hf O O Hf O O O O O O O O O Hf O O O O Hf O O Hf Hf Hf O O Hf O Hf Hf O O O O O Hf O O O O O O O Ti O Ti Ti O O O O O O O O Ti O O Ti O Ti O O Ti Ti Ti Ti O Ti O Ti O O", "tags": "100001000111110101000100000111101001000111011101100111001001000100101010111212121111222121222211111122111121212122212122121122121111222222221122111111111111111111111111111111111111", "positions_angstrom": [[6.247, 5.413, 12.409], [2.27, 1.735, 8.323], [4.449, 5.534, 6.125], [8.019, 7.15, 5.133], [8.524, 3.012, 6.357], [8.558, 6.331, 12.183], [5.318, 6.712, 5.384], [0.569, 9.319, 8.573], [6.514, 10.289, 7.623], [2.872, 0.784, 9.483], [9.963, 6.555, 11.461], [5.788, 8.56, 9.627], [3.433, 2.912, 13.024], [1.371, 10.12, 15.054], [6.81, 8.898, 8.44], [0.52, 3.854, 14.283], [5.598, 1.404, 5.76], [8.325, 9.052, 9.062], [6.651, 0.181, 6.025], [6.735, 7.722, 7.33], [9.37, 0.597, 7.776], [6.538, 1.813, 16.926], [8.494, 4.187, 7.47], [1.124, 5.967, 8.248], [9.398, 8.479, 6.824], [2.342, 7.92, 7.102], [1.857, 1.486, 6.735], [1.11, 2.563, 11.014], [4.279, 1.14, 10.198], [0.688, 3.531, 16.814], [7.146, 6.695, 12.827], [7.057, 4.287, 8.17], [3.34, 5.138, 16.728], [2.818, 5.676, 6.031], [5.484, 4.293, 8.515], [9.68, 5.91, 14.903], [4.62, 2.615, 6.258], [8.17, 0.663, 5.588], [8.886, 5.684, 7.054], [5.256, 8.197, 11.118], [0.548, 5.849, 12.461], [9.119, 0.926, 16.994], [1.88, 10.378, 6.503], [1.646, 6.271, 14.811], [10.125, 2.614, 11.672], [0.245, 4.745, 9.1], [4.791, 5.529, 7.72], [0.496, 5.457, 14.013], [4.438, 6.769, 11.136], [1.972, 9.331, 7.736], [1.638, 6.504, 6.782], [5.249, 4.452, 10.088], [4.095, 1.469, 12.738], [4.95, 5.237, 11.478], [9.27, 1.555, 6.453], [6.573, 7.714, 5.711], [9.923, 5.719, 10.085], [0.367, 1.914, 6.176], [4.869, 4.063, 5.525], [6.238, 2.351, 14.096], [4.868, 2.918, 7.859], [9.285, 6.987, 6.171], [3.149, 9.836, 8.728], [0.334, 9.16, 15.895], [9.59, 3.572, 8.498], [6.321, 9.27, 5.238], [4.838, 0.558, 11.632], [9.541, 9.507, 8.08], [1.637, 1.068, 10.553], [3.066, 2.214, 5.938], [1.268, 3.767, 9.921], [0.346, 6.641, 5.78], [4.523, 4.512, 20.573], [8.087, 4.212, 20.615], [0.852, 2.244, 19.251], [2.754, 0.809, 23.164], [6.226, 0.648, 20.965], [8.003, 9.9, 22.685], [4.542, 9.761, 20.601], [6.252, 7.495, 24.698], [9.696, 2.483, 18.128], [7.242, 10.562, 18.712], [9.806, 5.769, 21.04], [6.178, 1.896, 19.174], [9.753, 6.056, 23.175], [2.749, 4.682, 24.648], [8.007, 3.392, 24.271], [0.962, 1.26, 14.982], [4.504, 8.643, 24.269], [6.225, 8.598, 20.965], [1.004, 7.172, 22.882], [4.502, 1.927, 22.878], [4.504, 7.174, 22.88], [2.751, 9.932, 24.632], [9.889, 6.716, 17.161], [7.879, 9.811, 20.515], [1.313, 5.748, 19.135], [9.416, 8.37, 13.859], [4.316, 7.391, 15.232], [7.149, 6.957, 14.41], [9.752, 7.494, 24.698], [2.753, 6.055, 23.175], [2.873, 3.249, 20.318], [0.909, 4.214, 20.543], [4.424, 0.712, 18.967], [6.189, 3.273, 20.762], [6.252, 6.059, 23.172], [6.153, 7.882, 15.863], [9.757, 2.242, 24.691], [4.734, 8.598, 18.962], [8.003, 8.646, 24.27], [2.762, 0.623, 21.006], [8.008, 4.651, 22.692], [1.007, 1.926, 22.873], [0.999, 9.898, 22.684], [5.051, 3.584, 18.575], [6.256, 9.938, 24.641], [2.791, 5.784, 21.081], [4.509, 9.899, 22.686], [9.758, 4.684, 24.649], [1.151, 9.755, 20.511], [2.753, 2.239, 24.698], [6.097, 5.863, 21.087], [7.758, 5.681, 19.234], [4.499, 4.648, 22.692], [4.503, 3.391, 24.273], [8.279, 8.121, 19.516], [6.254, 4.685, 24.643], [3.693, 9.706, 17.521], [6.314, 7.148, 19.527], [9.71, 6.641, 19.211], [9.782, 3.236, 21.044], [8.002, 7.175, 22.88], [9.755, 0.807, 23.165], [6.253, 2.245, 24.694], [1.004, 8.642, 24.269], [6.253, 0.809, 23.166], [2.756, 7.492, 24.701], [9.753, 9.936, 24.64], [8.005, 1.926, 22.878], [5.544, 9.641, 16.626], [8.586, 3.719, 16.554], [1.006, 3.391, 24.271], [1.004, 4.647, 22.69], [2.851, 8.49, 20.781], [8.069, 8.675, 16.468], [6.534, 8.017, 12.1], [6.428, 0.66, 11.907], [4.4, 9.472, 11.655], [4.378, 5.998, 19.146], [2.017, 2.649, 15.859], [-0.204, 8.129, 11.274], [7.433, 1.079, 13.433], [9.914, 4.882, 16.585], [2.798, 9.992, 15.741], [1.306, 9.661, 13.491], [3.267, 3.097, 14.62], [5.934, 4.41, 15.98], [2.716, 7.798, 17.591], [8.052, 2.616, 19.202], [1.937, 2.794, 12.39], [2.816, 1.979, 17.285], [10.211, 2.242, 13.484], [9.767, 10.533, 20.824], [6.08, 6.677, 17.404], [6.97, 3.031, 15.587], [8.621, 2.581, 14.146], [2.892, 6.763, 16.05], [3.989, 4.256, 12.32], [7.326, 10.542, 14.834], [5.0, 5.019, 17.434], [9.523, 7.925, 15.666], [7.51, 10.612, 16.807], [10.222, 9.354, 12.663], [9.848, 4.512, 18.642], [2.554, 7.014, 19.575], [9.371, 0.498, 12.923], [2.61, 1.69, 19.211], [0.657, 8.041, 19.68], [2.01, 10.372, 18.728]]}, "run_times": ["melt and quench of 2 cells with the learned potential PET-MAD, 64 runs (180 atoms): 2,387 to 5,662 s each on 4 vCPUs (AMD EPYC, Intel Xeon).", "r²SCAN relaxation, 128 runs (180 atoms): 97 to 650 s each on 16 vCPUs (AMD EPYC, Intel Xeon).", "HSE06 single point, 4 runs (180 atoms): 464 to 600 s each on 16 vCPUs (AMD EPYC)."]}